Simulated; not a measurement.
{"formula": "Cu2MgSiS4", "space_group": "Pmn2_1", "property": "relaxed structure and ground state", "method": {"name": "RPBE", "program": "dft", "in_general": "The crystal is relaxed with density functional theory in a plane-wave PAW code, using RPBE, a GGA functional, with spin. DFT starts from a learned potential's guess (PET-MAD or PET-OMat) where that lies near the starting structure, and from the starting structure too where the guess goes far. A few collinear magnetic orders are tried wherever a moment survives, and the relaxation keeps the starting symmetry unless such an order lowers it. All this is at 0 K, for perfectly ordered crystals, without zero-point energy, spin–orbit coupling, a Hubbard U or long-range dispersion forces."}, "structure": {"cell": {"a": 7.676, "b": 6.547, "c": 6.281}, "sites": [["Cu", "4b", 0.248, 0.1771, 0], ["Mg", "2a", 0, 0.3466, 0.4895], ["Si", "2a", 0, 0.6776, 0.9914], ["S", "2a", 0, 0.361, 0.8886], ["S", "2a", 0, 0.6945, 0.3371], ["S", "4b", 0.2281, 0.8364, 0.8707]], "relaxed_in": "RPBE", "starting_structure": "a measured one from the Crystallography Open Database", "before_relaxation": {"space_group": "Pmn2_1", "cell": {"a": 7.563, "b": 6.448, "c": 6.179}, "sites": [["Cu", "4b", 0.2474, 0.1775, 0], ["Mg", "2a", 0, 0.3456, 0.4927], ["Si", "2a", 0, 0.6773, 0.9934], ["S", "2a", 0, 0.3632, 0.8857], ["S", "2a", 0, 0.6917, 0.3361], ["S", "4b", 0.2286, 0.8357, 0.8725]]}}, "values": {"volume_Å3_per_atom": 19.73, "density_g_per_cm3": 3.24, "formation_energy_eV_per_atom": -0.657, "band_gap_eV": 1.57, "least_direct_gap_eV": 1.57, "magnetic_order": "none"}, "measured": ["Measured at an unlisted temperature: a = 7.563 Å, b = 6.448 Å and c = 6.179 Å (Liu et al., Journal of Solid State Chemistry, 2013; COD 1562593). The relaxed volume is 4.8% larger. In the measured cell, the relaxed fractional coordinates put every atom within 0.03 Å of its measured place."], "notes_on_the_results": {"notes": ["Relaxed Cu₂MgSiS₄: space group Pmn2_1, 16 atoms in the primitive cell, 19.73 Å³ per atom, 3.24 g/cm³", "Neighbours: Cu has 4 S (2 at 2.34, 1 at 2.36 and 1 at 2.38 Å) [CuS₄ tetrahedron, angles 104 to 113°]. Mg has 4 S (1 at 2.47, 1 at 2.51 and 2 at 2.52 Å) [MgS₄ tetrahedron]. Si has 4 S at 2.17 Å [SiS₄ tetrahedron]. S1 has 1 Si at 2.17 Å, 2 Cu at 2.36 Å and 1 Mg at 2.51 Å. S2 has 1 Si at 2.17 Å, 2 Cu at 2.34 Å and 1 Mg at 2.47 Å. S3 has 1 Si at 2.17 Å, 2 Cu at 2.34 and 2.38 Å and 1 Mg at 2.52 Å. The shortest Cu–Mg distance is 3.67 Å, Cu–Si 3.76 Å, Mg–Si 3.81 Å and Cu–Cu 3.81 Å.", "Formation energy: −0.657 eV per atom, from fcc Cu (space group Fm-3m), hcp Mg (space group P6_3/mmc), Si (space group Fd-3m) and orthorhombic S₈ (space group Fddd).", "Magnetism: no moments survive from a start with parallel spins.", "Band gap (RPBE): 1.57 eV, direct, at Γ."]}, "run_times": {"this_calculation": ["RPBE single point, 2 runs (16 atoms): 15 s (36 k-points, spin-polarised) and 26 s (120 k-points) on 4 vCPUs.", "RPBE relaxation (16 atoms, 36 k-points, 6 steps): 37 s on 4 vCPUs (AMD EPYC).", "RPBE single point with band energies, 2 runs (16 atoms, 36 k-points): 8 s (bands at 4 k-points) and 17 s (bands at 55 k-points) on 4 vCPUs (AMD EPYC).", "Together these used 6.9 vCPU-minutes."]}}